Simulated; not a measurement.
{"formula": "LiBiMnBr6", "space_group": "P-31c", "property": "refractive index and optical absorption", "method": {"name": "r²SCAN+U+rVV10 by independent particles, moved to HSE06's gap, without excitons, local fields, phonons or spin–orbit coupling", "program": "dft", "known_error": "We have no test on magnets, and in our tests on 54 other crystals with direct gaps over 1.2 eV, it missed the refractive index measured below the gap by 3% on average."}, "notes": ["In a magnet one shift for all transitions is crude, and those within an ion's own shell, which colour many such crystals, are missing. If p, d or f levels of Bi form a band edge, spin–orbit coupling mixes them, which can shrink the spread between polarisations.", "Spin–orbit coupling, which is left out, narrows the band gap by an estimated 0.96 eV, and may move the onsets by as much. A solar cell's efficiency could be far from this one.", "The onsets share the error of HSE06's gap. In our tests on 44 magnetic insulators of 3d metals, HSE06 missed the measured gap, mostly an edge of absorption, by 0.7 eV on average, and was usually too wide.", "The remaining notes are on the crystal's structure and ground state.", "In our tests on five chlorides and bromides, the gap in r²SCAN with a U was up to 1.5 eV too narrow.", "With spin–orbit coupling a gap in r²SCAN+U+rVV10 is usually too narrow, so it needn't be nearer the real one than the gap without.", "r²SCAN+U+rVV10 can choose the wrong magnetic order, or give one to a crystal that really has none."], "values": {"refractive_index_at_long_wavelengths": 2.13, "electronic_permittivity": 4.54, "refractive_index_at_589_nm": 2.22, "refractive_index_at_589_nm_by_polarisation": {"across c": 2.24, "along c": 2.19}, "birefringence_at_long_wavelengths": 0.049, "birefringence_at_589_nm": 0.058, "abbe_number": 16, "onset_of_direct_absorption_at_1_per_μm_eV": 4.21, "onset_above_band_gap_eV": 0.12, "onset_of_direct_absorption_at_10_per_μm_eV": 4.39, "direct_absorption_at_589_nm_per_μm": 0, "efficiency_of_an_ideal_solar_cell_0.5_μm_thick_by_direct_absorption_percent": 0.0}, "structure": {"cell": {"a": 6.904, "c": 12.413}, "sites": [["Li", "2b", 0, 0, 0], ["Bi", "2c", "1/3", "2/3", 0.25], ["Mn", "2d", "2/3", "1/3", 0.25], ["Br", "12i", 0.0196, 0.3471, 0.623]], "relaxed_in": "r²SCAN+U+rVV10 (U = 1.7 eV on Mn)", "starting_structure": "a guess, made by putting other elements into a known structure and scaling its cell"}, "ground_state": {"method": "r²SCAN+U+rVV10", "program": "dft", "energy_above_hull_meV_per_atom": 21, "magnetic_order": "antiferromagnetic"}, "notes_on_the_results": {"notes": ["Every transition is moved up by 0.59 eV, which makes the least direct gap 4.21 eV, as in HSE06. The band gap in HSE06 is 4.09 eV, and without phonons nothing is absorbed between the two.", "The transition across r²SCAN+U+rVV10's least direct gap, at Γ, is allowed: its Kane energy 2|p|²/m is 1.86 eV, as a mean over polarisations (2.8 across c and 0.00 along c). That is summed over the 2 transitions within about 0.03 eV of the lowest.", "Some polarisation reaches 1 per μm at 4.21 eV, and at 4.30 eV all of them do, a spread of 0.08 eV. By axis, it is first reached at 4.21 eV across c and 4.30 eV along c.", "Up to 11 eV, the mean ε₂, smoothed by 0.1 eV, has peaks of 9.6 at 4.8 eV and 9.0 at 5.7 eV."]}, "run_times": {"this_property": ["HSE06 single point with band energies (18 atoms, 12 k-points, bands at 5 k-points, spin-polarised): 3.1 min on 16 vCPUs (Intel Xeon).", "r²SCAN+U+rVV10 single point with independent-particle optics (18 atoms, 75 k-points, 176 bands, k·p interpolation between the k-points, spin-polarised): 84 s on 16 vCPUs (Intel Xeon).", "r²SCAN+U+rVV10 single point with independent-particle optics (18 atoms, 75 k-points, 1 k-point for the optics, 55 empty bands, spin-polarised): 27 s on 16 vCPUs (AMD EPYC).", "Together these used 79 vCPU-minutes."]}}